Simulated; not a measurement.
{"formula": "Ca3CeV4O12", "space_group": "Pm", "property": "Bader charges", "method": {"name": "r²SCAN+U (U = 1 eV on Ce and 1 eV on V), with Bader's analysis of the density", "program": "our DFT code", "known_error": "In our tests on over 100 crystals, our DFT code's and VASP's mean charges of an element differed by 0.01 e in the median, and by about 0.3 e at most, in perchlorates, where our DFT code's match a calculation with all the electrons."}, "notes": ["Sites are numbered by element in the order of the structure's list, and are given only where an element's atoms differ by 0.05 e or more.", "A Bader charge is not an oxidation state: in a salt it's usually smaller, and in an alloy it also counts how the atoms share the space.", "Our own script averages the atoms' charges, and gives any maximum of the density on a bond between two like atoms of a non-metal or metalloid to those atoms.", "Electrons between the atoms, as in an electride, count as an atom's unless the density has a maximum there.", "The remaining notes are on the crystal's structure and ground state.", "r²SCAN+U can choose the wrong magnetic order, or give one to a crystal that really has none."], "caution": "The crystal's structure or ground state is in some doubt; see the notes after the results.", "values": {"mean_charges_e": {"Ca": 1.61, "Ce": 2.19, "V": 2.14, "O": -1.3}, "charges_of_unlike_sites_e": {"O1": -1.31, "O2": -1.31, "O3": -1.33, "O4": -1.32, "O5": -1.28, "O6": -1.28, "O7": -1.29, "O8": -1.29}, "mean_basin_volumes_Å3": {"Ca": 11.3, "Ce": 15.9, "V": 6.9, "O": 12.0}}, "structure": {"cell": {"a": 5.319, "b": 7.703, "c": 5.395, "beta": 90.1}, "sites": [["Ca", "1a", 0, 0, 0], ["Ca", "1a", 0.491, 0, 0.504], ["Ca", "1b", 0.5026, 0.5, 0.5823], ["Ce", "1b", 0.99, 0.5, 0.0798], ["V", "2c", 0.4946, 0.2449, 0.0426], ["V", "2c", 0.9973, 0.2456, 0.5425], ["O", "1a", 0.5682, 0, 0.0623], ["O", "1a", 0.9222, 0, 0.5547], ["O", "1b", 0.069, 0.5, 0.5306], ["O", "1b", 0.4281, 0.5, 0.0239], ["O", "2c", 0.2112, 0.2161, 0.2452], ["O", "2c", 0.275, 0.213, 0.7491], ["O", "2c", 0.7156, 0.2897, 0.3343], ["O", "2c", 0.7775, 0.2832, 0.8354]], "relaxed_in": "r²SCAN+U (U = 1 eV on Ce and 1 eV on V)", "starting_structure": "a guess, made by putting other elements into another crystal's structure, and relaxing or resizing it with learned potentials"}, "ground_state": {"method": "r²SCAN+U", "program": "our DFT code", "energy_above_hull_meV_per_atom": 0, "magnetic_order": "ferrimagnetic", "kind_of_order_is_decided_in_this_method": false}, "notes_on_the_results": {"notes": ["The remaining notes are on the crystal's structure and ground state.", "The magnetic order is undecided, since most of the net moment is that of Ce spins, alone or in chains or layers, on which the other spins' couplings largely cancel, and no order was obtained that differs only in that these alternate.", "Against the structure on which the magnetic orders were first compared, the lowest one's relaxation strains the crystal by up to 1.3% and shifts atoms by up to 0.09 Å.", "The crystal comes out as a metal with its U, which suits insulators: a U favours moments, and an order of charges or orbitals that would open a gap can be missed."]}, "run_times": {"this_property": ["Our DFT code, r²SCAN+U single point with Bader charges (20 atoms, 392 k-points, spin-polarised): 6.2 min on 16 vCPUs (Intel Xeon)."]}}